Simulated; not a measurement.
{"formula": "Mg5Ga", "space_group": "P-6m2", "property": "relaxed structure and formation energy", "method": {"name": "r²SCAN", "program": "dft", "known_error": "On alloys and other crystals with few anions or none in our tests, it missed measured formation enthalpies by 0.05 eV per atom and volumes by 1.5% on average. Its competing phases and elements may have used any of our builds. Put on one zero, their energies agreed within 0.13 meV per atom in nine of ten, but about one magnetic run in fifty ended in another state."}, "notes": ["A learned potential took the relaxation's first steps, and DFT finished it. No distortion of lower symmetry was looked for, except any that an order of spins or orbitals brings, so the crystal may be unstable against one.", "The hull is built from a list of measured and predicted phases of these elements, in the same method. Most of those were relaxed by a learned potential and then loosely by DFT, which in a few left the potential's cell as it was.", "The states at the Fermi level are averaged over about 0.1 eV.", "A label such as Mg1 counts that element's sites, in the structure's order.", "The formation energy is relative to hcp Mg and α-Ga."], "caution": "Some of these results are doubtful; see the notes after them.", "structure": {"cell": {"a": 3.187, "c": 14.663}, "sites": [["Mg", "1a", 0, 0, 0], ["Mg", "2g", 0, 0, 0.3496], ["Mg", "2h", "1/3", "2/3", 0.1749], ["Ga", "1d", "1/3", "2/3", 0.5]], "relaxed_in": "r²SCAN", "before_relaxation": {"source": "a calculated one from the Alexandria database", "space_group": "P-6m2", "cell": {"a": 3.18, "c": 14.952}, "sites": [["Mg", "1a", 0, 0, 0], ["Mg", "2g", 0, 0, 0.3477], ["Mg", "2h", "1/3", "2/3", 0.175], ["Ga", "1d", "1/3", "2/3", 0.5]]}}, "values": {"formation_energy_eV_per_atom": -0.019, "energy_above_hull_meV_per_atom": 64, "cohesive_energy_eV_per_atom": 1.92, "band_gap_eV": 0.0, "states_at_fermi_level_per_eV_per_atom": 0.37, "unenhanced_sommerfeld_coefficient_mJ_per_K2_per_mol_of_atoms": 0.86, "density_g_per_cm3": 2.46, "volume_Å3_per_atom": 21.5, "magnetic_order": "none", "dimensions_of_bonding": 3, "is_polar": false, "nearest_neighbours_Å": {"Mg–Ga": 2.87, "Mg–Mg": 3.15}, "neighbours": {"Mg1": "12 Mg (6 at 3.16 and 6 at 3.19 Å) [anticuboctahedron]", "Mg2": "3 Ga at 2.87 Å and 9 Mg (3 at 3.15 and 6 at 3.19 Å) [anticuboctahedron]", "Mg3": "12 Mg (3 at 3.15, 3 at 3.16 and 6 at 3.19 Å) [anticuboctahedron]", "Ga": "6 Mg at 2.87 Å and 6 Ga at 3.19 Å [anticuboctahedron]"}, "lowest_mixture_of_other_formulas": [{"formula": "Mg5Ga2", "space_group": "Ibam", "share_of_atoms": 0.583, "formation_energy_eV_per_atom": -0.142, "structure_is_from": "the Materials Project"}, {"formula": "Mg", "share_of_atoms": 0.417}], "energy_above_that_mixture_meV_per_atom": 64}, "notes_on_the_results": {"notes": ["Another structure of this formula, one from the Materials Project in space group Cm, lies 13 meV per atom below the crystal. That structure has a formation energy of −0.031 eV per atom and 21.2 Å³ per atom, and is listed with 6 atoms in its primitive cell. On its own mesh of k-points, that structure's gap is zero in r²SCAN.", "No moments survive from a start with parallel spins."]}, "run_times": {"relaxation_and_ground_state": ["The learned potential PET-MAD, first guess at the structure, which DFT may not use (6 atoms): 12 s on 4 vCPUs (AMD EPYC).", "r²SCAN single point, 4 runs (6 atoms): from 8 s (363 k-points, spin-polarised, light settings) to 26 s (1,024 k-points) on 4 vCPUs (Intel Xeon), summing to 64 s.", "r²SCAN relaxation (6 atoms, 432 k-points, 5 steps): 26 s on 4 vCPUs (Intel Xeon).", "r²SCAN relaxation (6 atoms, 1,024 k-points, 5 steps): 15 s on 16 vCPUs (Intel Xeon).", "r²SCAN single point with band energies (6 atoms, 432 k-points, bands at 164 k-points): 29 s on 4 vCPUs (Intel Xeon).", "Together these used 13 vCPU-minutes."]}}